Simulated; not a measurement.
{"formula": "Tl4TmBi3S8", "space_group": "R-3m", "property": "effective masses", "method": {"name": "r²SCAN+rVV10 without spin–orbit coupling or phonons, as the bare bands' conductivity masses, averaged over each edge's carriers at 300 K", "program": "Our DFT code and BoltzTraP2 26.3.1", "known_error": "We have no test with 4f electrons in the core, and in our tests on two lead chalcogenides, of whose gaps spin–orbit coupling takes much, masses without it were about four times the measured ones or more."}, "notes": ["A carrier's mass is the harmonic mean over directions.", "The distance to the next band is the least at one k-point, among the states within 0.1 eV of the edge.", "Spin–orbit coupling on its heavy atoms can change the masses markedly.", "Real 4f levels, which are left out, can lie within the gap, and then take the place of a band edge.", "The calculated cell is nearly 4 copies of a smaller one. That folds the bands, so the next band can be the same one, brought from another wavevector.", "The remaining notes are on the crystal's structure and ground state.", "Tm is calculated as trivalent, with its 4f electrons held in the core, so their moment and levels are left out. Its PAW file is pslibrary's, regenerated with an added f projector that was set by agreement with VASP.", "Tm's empty 4f level may really lie below the conduction band, and narrow the gap.", "Without spin–orbit coupling, the gap in r²SCAN+rVV10 of a compound of Pb, Bi or Po can be far wider than the real one, as it is in PbTe and Bi₂Te₃."], "caution": "Some of these results are doubtful; see the notes after them.", "structure": {"cell": {"a": 8.116, "c": 22.143}, "sites": [["Tl", "3a", 0, 0, 0], ["Tl", "9e", 0.5, 0, 0], ["Tm", "3b", 0, 0, 0.5], ["Bi", "9d", 0.5, 0, 0.5], ["S", "6c", 0, 0, 0.2381], ["S", "18h", 0.161, 0.839, 0.5685]], "relaxed_in": "r²SCAN+rVV10", "starting_structure": "a calculated one from the Alexandria database"}, "values": {"electron_mass_mₑ": 0.21, "electron_masses_by_direction_mₑ": {"in the ab plane": 0.21, "along c": 0.2}, "electron_density_of_states_mass_mₑ": 0.2, "effective_density_of_conduction_states_at_300_K_per_cm3": 2.2e+18, "distance_to_the_next_conduction_band_eV": 0.27, "hole_mass_mₑ": 0.37, "hole_masses_by_direction_mₑ": {"in the ab plane": 0.33, "along c": 0.48}, "hole_density_of_states_mass_mₑ": 0.34, "effective_density_of_valence_states_at_300_K_per_cm3": 4.9e+18, "distance_to_the_next_valence_band_eV": 0.29}, "ground_state": {"method": "r²SCAN+rVV10", "program": "our DFT code", "energy_above_hull_meV_per_atom": 1, "magnetic_order_without_4f_moments": "none"}, "notes_on_the_results": {"notes": ["Spin–orbit coupling, which is left out, may take much of so narrow a gap or invert it, which would make these masses false.", "The remaining notes are on the crystal's structure and ground state.", "A further run in VASP shows that spin–orbit coupling may open, close or invert a gap in the ground state."]}, "run_times": {"this_property": ["Our DFT code, r²SCAN+rVV10 single point with band energies, 6 runs (16 atoms, 4×4×4 k-mesh): from 7 s (bands at 19 k-points) to 33 s (bands at 320 k-points) on 16 vCPUs (Intel Xeon), summing to 2.0 min.", "BoltzTraP2, band interpolation and Boltzmann transport (16 atoms, 7 bands, 235 irreducible k-points): 8 s on 4 vCPUs (AMD EPYC).", "Together these used 33 vCPU-minutes."]}}